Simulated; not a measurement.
{"formula": "MoFeNiRh", "space_group": "I-4m2", "property": "magnetocrystalline anisotropy and orbital moments", "method": {"name": "r²SCAN with spin–orbit coupling, in the projected form, by second variation, summed by tetrahedra", "program": "dft", "known_error": "On 20 ferromagnetic metals in our tests, given their measured structures and orders, it had the measured easy direction for 16 and the anisotropy constant within a factor of two for 10, but another order can reverse its sign. r²SCAN has no unique form for spins that can tilt. On 60 random magnets with small cells, in the DFT code but with smearing, older PAW data and coarser k-meshes, the spin–orbit part in its multicollinear form, which we trust less, differed from the projected form's by a median of 21%, and had the other sign for 6. In the projected form, second variation came within 10% of self-consistent runs for 56 of the 58 of those that had both."}, "notes": ["The anisotropy field is 2K/M, the magnetic hardness is √(K/μ₀M²), and the bound on the energy product is for a coercivity as large as that field.", "The anisotropy is for 0 K, and includes the dipolar energy. We haven't tested the orbital moments against measurements.", "The remaining notes are on the crystal's structure and ground state.", "r²SCAN puts the magnetic metals Cr, Fe and Co too low in energy beside many of their compounds, so one that has been made can seem unstable, most of all where that element is among its competing phases.", "r²SCAN can give a metal moments that are too large, or that the real one lacks, and can choose the wrong order."], "values": {"anisotropy_constant_MJ_per_m3": 0.76, "anisotropy_energy_meV_per_magnetic_atom": 0.25, "easy_axis": "c", "direction_is_clear_of_the_k_point_error": true, "anisotropy_field_T": 3.2, "magnetic_hardness_parameter": 1.63, "bound_on_the_energy_product_kJ_per_m3": 72, "spin_magnetisation_T": 0.6, "orbital_moments_μB": {"spins along c": {"Mo": 0.016, "Fe": 0.058, "Ni": 0.007, "Rh": 0.01}, "spins along a": {"Mo": 0.004, "Fe": 0.053, "Ni": 0.012, "Rh": 0.006}}}, "structure": {"cell": {"a": 3.703, "c": 7.517}, "sites": [["Mo", "2a", 0, 0, 0], ["Fe", "2b", 0, 0, 0.5], ["Ni", "2c", 0, 0.5, 0.25], ["Rh", "2d", 0, 0.5, 0.75]], "relaxed_in": "r²SCAN", "starting_structure": "a calculated one from the Alexandria database"}, "ground_state": {"method": "r²SCAN", "program": "dft", "energy_above_hull_meV_per_atom": 89, "magnetic_order": "ferromagnetic"}, "notes_on_the_results": {"notes": ["Spin–orbit coupling is added to the collinear state by second variation. In r²SCAN the spin moments within atomic spheres are Mo −0.37, Fe 2.86, Ni 0.24, Rh 0.13 μB. The magnetic atoms are taken to be those of Fe.", "The easy axis is c. Spins at right angles to it, along a, cost 0.246 meV per magnetic atom more, so K = 0.76 MJ/m³, to within about 0.04 from the k-points and how they are summed.", "In meV per magnetic atom, the energy along a less that along c is made of +0.211 from spin–orbit coupling in second variation with smearing, +0.021 from removing the smearing and +0.014 from the dipolar fields between the atoms (without a sample's shape). Half the change in each element's spin–orbit energy is Mo +0.301, Fe +0.103, Ni −0.060, Rh −0.121. That splits what two elements cause together equally between them, and would add up to the first part if second order were exact.", "Orbital moments are means over a site's atoms, projected on orthogonalised (Löwdin) atomic orbitals, in second variation, and positive where parallel to the atom's spin.", "The dipolar part is summed over the spin density of the run without spin–orbit coupling. It leaves out each atom's field on itself, taking an atom to be all the points that lie nearest to it. With touching spheres as the atoms, it would be +0.015 meV per magnetic atom, in place of +0.014.", "In its projected form, r²SCAN sees the spin density only along the direction that is being tested, so a tilt of the spins away from that direction has no exchange field.", "The finest k-mesh has 23,328 points. The directions' energies are summed on it by tetrahedra, which have no smearing but converge more slowly with the k-mesh. The density, the spin and orbital moments and the elements' shares have a Gaussian smearing of 0.1 eV. The PAW data and the cutoff, of 561 eV, are the defaults of the DFT code."]}, "run_times": {"this_property": ["r²SCAN single point (4 atoms, 864 k-points, spin-polarised): 16 s on 4 vCPUs (Intel Xeon).", "NumPy and SciPy, dipolar sum over the spin density: 1 s on 4 vCPUs (Intel Xeon).", "r²SCAN single point with force-theorem magnetic anisotropy, continued from the converged state, 2 runs (4 atoms, 864 k-points, spin-polarised): 2.6 min (6,912-point k-mesh for the non-self-consistent bands) and 6.4 min (23,328-point k-mesh for the non-self-consistent bands) on 4 vCPUs (Intel Xeon).", "Together these used 37 vCPU-minutes."]}}